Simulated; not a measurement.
{"formula": "NiWO4", "space_group": "P2/c", "property": "the optical frequencies, with the atoms that move in each", "method": {"name": "lattice dynamics at Γ, starting from the crystal as relaxed in vdW-DF-cx", "program": "VASP 6.6.1", "run_in": "vdW-DF-cx", "as_run": ["VASP calculated the vibrations at Γ from displacements in vdW-DF-cx, for the relaxed crystal, in its magnetic order."], "in_general": "The harmonic frequencies at the zone centre of the primitive cell are calculated in the ground state's own method and magnetic order, for a metal or an insulator. They leave out the longitudinal shift, anharmonicity and the rest of the zone, so they can't show that a crystal is stable. Against 15 or more crystals' measurements, r²SCAN's and HSE06's highest frequency was typically 2 or 3% off, more if soft. Our DFT code gives the force constants, or VASP the forces on displaced atoms, from which our own scripts take them. The scripts impose the crystal's symmetry and the acoustic sum rule, and find the modes."}, "notes": ["VASP calculated the vibrations at Γ from displacements in vdW-DF-cx, for the relaxed crystal, in its magnetic order."], "values": {"lowest_optical_vibration_at_Γ_in_cm⁻¹": 102, "highest_vibration_at_Γ_without_the_longitudinal_shift_in_cm⁻¹": 826}, "structure": {"cell": {"a": 4.535, "b": 5.638, "c": 4.903, "beta": 89.82}, "sites": [["Ni", "2e", 0, 0.154, 0.25], ["W", "2f", 0.5, 0.678, 0.25], ["O", "4g", 0.2387, 0.1197, 0.5925], ["O", "4g", 0.2749, 0.3912, 0.0719]], "relaxed_in": "vdW-DF-cx", "starting_structure": "a measured one from the Crystallography Open Database"}, "notes_on_the_results": {"notes": ["Optical vibrations at Γ in cm⁻¹, each with the element that has the largest share of its kinetic energy: 102 (90% W), 144 (71% W), 172 (54% W), 181 (49% Ni), 200 (72% Ni), 216 (48% O), 223 (73% O), 231 (73% Ni), 235 (73% Ni), 259 (64% O), 272 (76% O), 297 (49% Ni), 313 (97% O), 323 (86% O), 324 (68% O), 330 (90% O), 338 (97% O), 373 (96% O), 386 (90% O), 411 (98% O), 442 (99% O), 456 (97% O), 486 (97% O), 494 (99% O), 538 (88% O), 538 (99% O), 646 (97% O), 655 (97% O), 673 (97% O), 705 (92% O), 743 (93% O), 811 (99% O), 826 (97% O). In a polar crystal these are the transverse frequencies.", "Each element's frequency in cm⁻¹, if one of its atoms moved in every primitive cell, all in step, with the other atoms held, as a root mean square over sites and directions: Ni 230, W 233 and O 502. The root mean square of all the frequencies at Γ, with the three acoustic ones as zero, is 432 cm⁻¹."]}, "run_times": {"this_calculation": ["VASP, vdW-DF-cx forces in one displaced cell for Γ phonons, 20 runs (24 atoms, 100 k-points, spin-polarised): 16 to 49 min each on 16 vCPUs, summing to 7.3 h."]}}